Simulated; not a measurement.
{"formula": "(H3O)CF3SO3", "space_group": "P2_1/c", "property": "orbital make-up of the electronic states", "method": {"name": "r²SCAN+rVV10, with Löwdin's projections of the states", "program": "our DFT code", "known_error": "In our tests on 61 crystals, our DFT code and VASP agreed within 0.05 eV on a centre and 1 point on a share nine times in ten, but another choice of orbitals often changes a share by 10 to 60% of itself, and typically moves a centre by 0.1 eV, or by 0.3 for an early metal's d and 0.7 for a metal's p."}, "notes": ["Our DFT code projects the states on free atoms' orbitals, made orthogonal by Löwdin's method, and our own script averages over energy, so counts and shares are approximate.", "A shell's centre is the mean energy of the middle 80% of its filled states, over all its element's atoms, and its marks are the means around their 10% and 90% points. Its count includes its share of the bonds, so a formally empty shell has one too.", "Energies are from the valence-band top, and states are counted down to −12 eV. A shell may have gaps between its marks, so its centre is a mean and needn't be a level. Weight in a distant band can pull a mark far out, and the centre too.", "The shares of the highest filled and the lowest empty state are means over any states that are degenerate with them. Those within 0.3 eV can differ, since a flatter band nearby can outweigh that state.", "The remaining notes are on the crystal's structure and ground state.", "In a crystal of molecules, the gap in r²SCAN+rVV10 was typically 35 to 45% narrower than by G₀W₀ in our tests."], "caution": "Some of these results are doubtful; see the notes after them.", "structure": {"cell": {"a": 5.704, "b": 9.746, "c": 9.383, "beta": 100.89}, "sites": [["C", "4e", 0.0425, 0.2194, 0.0086], ["H", "4e", 0.3902, 0.5492, 0.2254], ["H", "4e", 0.4865, 0.0684, 0.8547], ["H", "4e", 0.5402, 0.0879, 0.6895], ["S", "4e", 0.2754, 0.733, 0.0159], ["O", "4e", 0.2816, 0.6212, 0.9149], ["O", "4e", 0.3339, 0.6938, 0.1687], ["O", "4e", 0.3946, 0.6405, 0.4869], ["O", "4e", 0.425, 0.0513, 0.7493], ["F", "4e", 0.0654, 0.1167, 0.9183], ["F", "4e", 0.125, 0.1793, 0.1444], ["F", "4e", 0.1689, 0.1735, 0.4773]], "relaxed_in": "r²SCAN+rVV10", "starting_structure": "a measured one from the Crystallography Open Database"}, "values": {"filled_shells": {"C 2p": {"electrons_per_atom": 1.6, "centre_eV": -7.64, "lower_mark_eV": -10.7, "upper_mark_eV": -1.2}, "H 1s": {"electrons_per_atom": 0.4, "centre_eV": -7.97, "lower_mark_eV": -8.8, "upper_mark_eV": -5.6}, "S 3p": {"electrons_per_atom": 1.7, "centre_eV": -6.28, "lower_mark_eV": -11.5, "upper_mark_eV": -3.7}, "O 2p": {"electrons_per_atom": 4.9, "centre_eV": -3.11, "lower_mark_eV": -7.8, "upper_mark_eV": -0.5}, "F 2p": {"electrons_per_atom": 5.3, "centre_eV": -4.9, "lower_mark_eV": -8.8, "upper_mark_eV": -2.8}}, "shares_within_0.3_eV_of_the_valence_band_top_percent": {"O 2p": 96, "F 2p": 1, "C 2p": 1, "the rest": 2}, "shares_within_0.3_eV_of_the_conduction_band_bottom_percent": {"H 1s": 26, "O 2p": 9, "S 3p": 6, "C 2p": 6, "F 2p": 2, "the rest": 50}, "shares_of_the_highest_filled_state_percent": {"O 2p": 98, "F 2p": 1, "the rest": 1}, "shares_of_the_lowest_empty_state_percent": {"H 1s": 30, "O 2p": 8, "S 3p": 5, "C 2p": 4, "F 2p": 2, "the rest": 51}}, "ground_state": {"method": "r²SCAN+rVV10", "program": "our DFT code", "energy_above_hull_meV_per_atom": 108, "magnetic_order": "none"}, "notes_on_the_results": {"notes": ["What a shell has below the lowest energy that is counted, as in the 2s bands of N, O and F, is left out, so its count can be short. That limit may run through a band here, so the marks and centres of C 2p and S 3p may depend on it.", "The rest of the states lies in shells that aren't named, such as most elements' outer s, or in no orbital, as between the atoms. At the conduction-band bottom it is so large that the named shells are a poor description.", "The remaining notes are on the crystal's structure and ground state.", "Its volume ends 10% smaller than in the measured structure from which it began. The calculation leaves out thermal and zero-point expansion."]}, "run_times": {"this_property": ["Our DFT code, r²SCAN+rVV10 single point with density of states (48 atoms, 45 k-points, 360-point k-mesh for the density of states): 2.0 min on 16 vCPUs (Intel Xeon)."]}}